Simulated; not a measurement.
{"formula": "MgZn7O8", "space_group": "Cm", "property": "point defect", "of": {"defect": "Al on Zn's site", "site": ["Zn", "2a", 0.5832, 0, 0.6656]}, "method": {"name": "DD-RSH-CAM supercell at one k-point, with the atoms held where r²SCAN left them after a search in PBEsol, and corrected for its size", "program": "VASP 6.6.1, with our DFT code for the band gap and the permittivities, and pydefect 0.10.1 for the correction", "known_error": "Seventeen donors' levels were 0.19 eV from measured ones on average, but the six deeper than 0.1 eV were 0.4 off and the worst 1.7."}, "notes": ["Charges from +1 to −1 were calculated, in a supercell of 64 atoms whose images lie 10.0 Å apart. There, at one mean-value k-point, away from Γ, VASP relaxed ten defect structures with PBEsol, and then, with r²SCAN, the best at each charge that the defect held. A relaxation stops, often at its first step in the second functional, once it is predicted to gain under 4 meV more in the first or 8 meV in the second, and that gain is counted. One that runs out of steps may have up to 50 meV left. The size correction (after Kumagai and Oba) uses a static permittivity of 8.2 to 9.1 by axis. Of three sites it is on the one that is lowest at a charge of +1, by 0.01 and 0.02 eV in PBEsol. Its other charges were started only there, and on another site its levels may differ. Of the five sites that Zn has, only three were calculated.", "A DX centre isn't ruled out, since the search has missed that deep state of charge −1 in other such donors. Only the nearest neighbours are listed, so longer bonds may be left out.", "The remaining notes are on the crystal's structure and ground state.", "The gap of an oxide of Zn, Cd, In or tetravalent Sn in r²SCAN is often half the real one."], "caution": "Some of these results are doubtful; see the notes after them.", "values": {"host_band_gap_eV": 4.37, "stable_charges": [1, 0], "transition_levels": [{"charges": "+1/0", "above_valence_band_eV": 4.33, "below_conduction_band_eV": 0.04, "kind": "shallow donor"}]}, "structure": {"cell": {"a": 10.398, "b": 6.478, "c": 7.649, "beta": 132.82}, "sites": [["Mg", "2a", 0, 0, 0], ["Zn", "2a", 0.0854, 0, 0.6678], ["Zn", "2a", 0.5023, 0, 0.0019], ["Zn", "2a", 0.5832, 0, 0.6656], ["Zn", "4b", 0.2499, 0.2514, 0.4994], ["Zn", "4b", 0.3349, 0.2482, 0.167], ["O", "2a", 0.1894, 0, 0.9999], ["O", "2a", 0.2754, 0, 0.6672], ["O", "2a", 0.6926, 0, 0.0006], ["O", "2a", 0.775, 0, 0.6682], ["O", "4b", 0.0245, 0.2493, 0.166], ["O", "4b", 0.441, 0.2505, 0.5001]], "relaxed_in": "r²SCAN", "starting_structure": "an ordered model of a disordered alloy, made by putting other elements into a structure from the Materials Project or the Crystallography Open Database and relaxing it with the learned potential PET-OMat"}, "ground_state": {"method": "r²SCAN", "program": "our DFT code", "energy_above_hull_meV_per_atom": 12, "magnetic_order": "none"}, "notes_on_the_results": {"notes": ["VASP then ran DD-RSH-CAM on two of the defect's structures and on the perfect cell, with the atoms held. Those are the states that were stable in r²SCAN or might become so, and the hybrid hasn't tested any other charge. The valence-band top is the perfect cell's highest level, moved by r²SCAN's step from its k-point to the true top, and the gap of 4.4 eV is DD-RSH-CAM's by our DFT code. DD-RSH-CAM's share of exact exchange falls from 100% at short range to 25% at long range, which is the inverse of the crystal's electronic permittivity, and is half way between at 0.3 Å.", "As the Fermi level rises through the gap, the defect's charge goes from +1 to 0. (+1/0) is shallow: no deeper state of its electron was found, and a hydrogen-like model with a calculated band mass of 0.23 free-electron masses binds it by roughly 0.044 eV. No negative state was found to be stable in the gap.", "Counting from the valence-band top, the study from r²SCAN's energies, in HSE06's gap of 2.8 eV, has (+1/0) shallow, about 0.044 eV from the conduction-band bottom by a hydrogen-like model.", "At a charge of +1, it has 4 O at 1.79 Å, where Zn had 4 O at 1.97 Å.", "In DD-RSH-CAM some of the charge is in a band at a charge of 0, so that state is left out.", "These further numbers aren't settled. A state at a charge of 0 isn't counted, since some of the charge is in a band. If it is counted, then by DD-RSH-CAM's own states, at +1 and 0, (+1/0) lies 0.17 eV inside the conduction band. The energy of so spread an electron depends on the cell. At its one k-point, the perfect crystal's lowest empty level lies 0.94 eV above the conduction-band bottom, and the electron gains up to 0.48 eV by exchange with itself.", "A shallow level's depth isn't the hybrid's own, since the model takes its mass and permittivity from the study in r²SCAN. In our tests on nine oxides of Zn, Cd or main-group metals, DD-RSH-CAM's gap was always wider than the measured one, by 0.7 eV on average. So this gap may be too wide, and levels may lie nearer one edge or both than is given."]}, "run_times": {"this_property": ["Our DFT code, r²SCAN DFPT permittivity and Born charges with their ground state (16 atoms, 96 k-points, 336-point k-mesh for the density and further k-points of its own for the field's response): 5.1 min on 4 vCPUs (AMD EPYC).", "Our DFT code, RPA@r²SCAN dielectric matrix at one q-point with its ground state (16 atoms, 3 k-points, 788 empty bands, 150 eV screening cutoff): 14 s on 16 vCPUs (AMD EPYC).", "Our DFT code, DD-RSH-CAM single point (16 atoms, 45 k-points): 69 s on 16 vCPUs (AMD EPYC).", "Our DFT code, r²SCAN single point (16 atoms, 45 k-points): 9 s on 4 vCPUs (AMD EPYC 9R45).", "Our DFT code, HSE06 single point (16 atoms, 45 k-points): 49 s on 16 vCPUs (Intel Xeon 6975P-C).", "Our DFT code, r²SCAN single point with band energies (16 atoms, 100 k-points, bands at 4 k-points): 26 s on 4 vCPUs (Intel Xeon 6975P-C).", "Our DFT code, r²SCAN DFPT Γ-point phonons, permittivity and Born charges with their ground state (16 atoms, 96 k-points, 336-point k-mesh for the density and further k-points of its own for the field's response): 19 min on 4 vCPUs (Intel Xeon Platinum 8488C).", "pydefect, finite-size charge corrections, 10 runs: 2 to 3 s each on 4 vCPUs, summing to 22 s.", "Its runs, timed or not, include those on the perfect crystal, and the semilocal search for the defect's structures."]}}